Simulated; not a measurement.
{"formula": "C14H22N2Sn", "space_group": "Cmcm", "property": "Bader charges", "method": {"name": "r²SCAN+rVV10, with Bader's analysis of the density", "program": "our DFT code", "known_error": "In our tests on over 100 crystals, our DFT code's and VASP's mean charges of an element differed by 0.01 e in the median, and by about 0.3 e at most, in perchlorates, where our DFT code's match a calculation with all the electrons."}, "notes": ["Sites are numbered by element in the order of the structure's list, and are given only where an element's atoms differ by 0.05 e or more.", "A Bader charge is not an oxidation state: in a salt it's usually smaller, and in an alloy it also counts how the atoms share the space.", "Our own script averages the atoms' charges, and gives any maximum of the density on a bond between two like atoms of a non-metal or metalloid to those atoms.", "The values leave out spin–orbit coupling."], "caution": "The crystal's structure or ground state is in some doubt; see the notes after the results.", "values": {"mean_charges_e": {"N": -1.31, "H": 0.01, "Sn": 1.14, "C": 0.09}, "charges_of_unlike_sites_e": {"C1": 0.46, "C2": -0.07, "C3": 0.42, "C4": -0.08, "C5": -0.04, "C6": -0.02}, "mean_basin_volumes_Å3": {"N": 13.3, "H": 6.6, "Sn": 30.4, "C": 9.3}}, "structure": {"cell": {"a": 6.793, "b": 10.517, "c": 19.386}, "sites": [["N", "8f", 0, 0.1608, 0.1815], ["H", "8f", 0, 0.0782, 0.6228], ["H", "8f", 0, 0.2793, 0.6865], ["H", "8f", 0, 0.3406, 0.0368], ["H", "16h", 0.1306, 0.3672, 0.1143], ["H", "16h", 0.1809, 0.1443, 0.0164], ["H", "16h", 0.2051, 0.0243, 0.0791], ["H", "16h", 0.1837, 0.3266, 0.5928], ["Sn", "4c", 0, 0.3154, 0.25], ["C", "8f", 0, 0.0432, 0.2126], ["C", "8f", 0, 0.0748, 0.6785], ["C", "8f", 0, 0.1792, 0.106], ["C", "8f", 0, 0.1898, 0.7142], ["C", "8f", 0, 0.3223, 0.0922], ["C", "16h", 0.1864, 0.1259, 0.0718]], "relaxed_in": "r²SCAN+rVV10", "starting_structure": "a measured one from the Crystallography Open Database"}, "ground_state": {"method": "r²SCAN+rVV10", "program": "our DFT code", "energy_above_hull_meV_per_atom": 113, "magnetic_order": "none"}, "notes_on_the_results": {"notes": ["The basins leave out 4% of the cell, where the density is under 0.001 electrons per bohr³.", "The remaining notes are on the crystal's structure and ground state.", "In our tests on crystals of molecules, so narrow a gap in r²SCAN+rVV10 was typically 25 to 40% narrower than HSE06's, which may itself be too narrow."]}, "run_times": {"this_property": ["Our DFT code, r²SCAN+rVV10 single point with Bader charges (78 atoms, 60 k-points): 29 s on 16 vCPUs (AMD EPYC)."]}}